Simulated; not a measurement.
{"formula": "V4Mn3Fe", "space_group": "Pmmm", "property": "optical response and colour of a metal", "method": {"name": "r²SCAN", "program": "dft", "known_error": "In our tests on 21 metals, its reflectance near 633 nm missed the measured one by 4 percentage points in the median, but by 19 to 28 in copper, TiN and AuAl₂, and in an earlier test by 38 in VN."}, "notes": ["The spectrum is that of independent particles, without local fields or spin–orbit coupling. The free electrons' damping isn't calculated, but taken as 0.1 eV. The transitions between bands are smeared by 0.1 eV, and their lifetimes, which would smooth peaks and dips, are left out.", "A reflectance is a flat surface's at normal incidence, and the colour is that of its mirror reflection in daylight. They and ε are means over polarisations. The film is free-standing and has that mean ε, and the sunlight is AM1.5G. The sphere is far smaller than the wavelength, and a value for a range is a mean over photon energy. The dip is the lowest clear local minimum from 390 to 750 nm, and its place is only rough.", "These are the figures of the magnetic order that is given, and can change much with that order. The plasma energy and colour can be far off if the moments are false.", "The lowest plasmon is taken as the first energy at which ε₁ rises through zero with an ε₂ under 2, or under 5 if that zero is sharp. The strongest peak of energy loss can lie far higher. Over 8 eV ε₁ often grazes zero, so the plasmon can be many eV wide, and another zero could have counted. Its energy hasn't been tested against measurement.", "The remaining notes are on the crystal's structure and ground state.", "r²SCAN puts the magnetic metals Cr, Fe and Co too low in energy beside many of their compounds, so one that has been made can seem unstable, most of all where that element is among its competing phases.", "r²SCAN can give a metal moments that are too large, or that the real one lacks, and can choose the wrong order.", "r²SCAN's large moments on V made several metals' volumes over 5% too large in our tests."], "values": {"unscreened_plasma_energy_of_free_electrons_eV": 4.59, "least_unscreened_plasma_energy_over_polarisations_eV": 4.51, "polarisation_of_plasmon_and_onset": "none, as they are those of the mean ε", "lowest_plasmon_eV": 15.62, "interband_onset_eV": null, "reflectance_percent": {"450 nm": 49, "550 nm": 48, "633 nm": 48, "650 nm": 48}, "permittivity_at_633_nm": {"ε1": 6.8, "ε2": 19}, "dip_in_reflectance": {"wavelength_nm": 480, "reflectance_percent": 47}, "interband_ε2": {"0.5 eV": 38, "0.75 eV": 32, "1 eV": 28, "1.25 eV": 20, "1.5 eV": 19, "2 eV": 19, "3 eV": 23, "5 eV": 9.7}, "colour_CIELAB": {"L*": 75, "a*": 1, "b*": 0, "C*": 1}, "sunlight_absorbed_by_an_opaque_piece_percent": 45, "daylight_through_a_10_nm_film_percent": 23, "width_of_hyperbolic_range_eV": 0.0, "absorption_of_a_small_sphere_in_water_um2_per_um3": {"400 to 700 nm": 10, "700 to 1350 nm": 6.2}, "mean_interband_ε2_from_800_to_2500_nm": 26}, "structure": {"cell": {"a": 2.978, "b": 4.224, "c": 8.458}, "sites": [["V", "1a", 0, 0, 0], ["V", "1c", 0, 0, 0.5], ["V", "2r", 0, 0.5, 0.2535], ["Mn", "1f", 0.5, 0.5, 0], ["Mn", "2s", 0.5, 0, 0.2495], ["Fe", "1h", 0.5, 0.5, 0.5]], "relaxed_in": "r²SCAN", "starting_structure": "a calculated one from the Alexandria database"}, "ground_state": {"method": "r²SCAN", "program": "dft", "energy_above_hull_meV_per_atom": 5, "magnetic_order": "ferrimagnetic"}, "notes_on_the_results": {"notes": ["The free electrons' plasma energy is 4.59 eV (4.5 along a, 4.7 along b and 4.5 along c). The mean ε₁ first rises through zero at 1.32 eV, but with an ε₂ of 20 that is too damped to count as a plasmon. The lowest zero that is sharp, or has little loss, is the plasmon at 15.62 eV.", "Up to 8 eV, the mean ε₂ of the transitions between bands has local peaks of 23 at 3.1 eV and 5.0 at 7.4 eV. It is already over 1 at 0.3 eV, the lowest energy that is looked at, so no onset is given. A clear window, in which it stays under 1 just above the plasmon, is looked for only where the plasmon lies under 5 eV.", "The absorption of a small sphere of it in water has no strong, clear peak between 0.5 and 5 eV, but rises to 45 μm² per μm³ by 5 eV. The sphere's plasmon needs ε₁ near −3.5 and a small ε₂.", "From 1.23 eV to 1.45 eV, ε₁ is negative for one polarisation and positive for another, and that is the widest of several such stretches. But to count as hyperbolic it has to be larger in size than ε₂ in both, and no such range is 0.05 eV wide. Within that stretch it comes nearest at 1.34 eV, where ε is 3.5 + 21i along a, 1.7 + 19i along b and −3.5 + 20i along c."]}, "run_times": {"this_property": ["r²SCAN single point with independent-particle optics (8 atoms, 840 k-points, 420-point k-mesh for the optics, 135 bands, k·p interpolation between the k-points, spin-polarised): 71 s on 16 vCPUs (AMD EPYC)."]}}